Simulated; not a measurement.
{"formula": "Mg3PuZr2N6", "space_group": "C2/m", "property": "magnetic ground state among collinear orders", "method": {"name": "r²SCAN", "program": "dft", "known_error": "On compounds of Ce, Yb and the actinides in our tests, it told rightly whether a magnet has a net moment or is an antiferromagnet in 29 of 41, and gave moments to 30 of 43 that have no magnetic order."}, "notes": ["The moments are spins alone, and a site's is that within a sphere whose radius is about 0.4 of its atom's shortest bond.", "A label such as N3 counts that element's sites, in the structure's order.", "The values with spin–orbit coupling rest on a further run, with no atom moved and the spins started along c. All the others leave it out. A small change in an actinide's spin doesn't show that the coupling matters little.", "A partly filled 5f shell has several states in r²SCAN, and a calculation can end in one that is up to 0.1 eV per atom above the lowest, with another gap and another ranking of the magnetic orders.", "The moments on plutonium are the spins alone, without the orbital moment, which opposes the spin and is usually as large or larger. The real moments on plutonium, and their order, may be quite different, or they may vanish.", "r²SCAN puts the filled 5f levels of plutonium too high and the empty ones too low, so the real gap may be much wider than r²SCAN's."], "caution": "Some of these results are doubtful; see the notes after them.", "structure": {"cell": {"a": 14.077, "b": 3.259, "c": 6.398, "beta": 101.1}, "sites": [["Mg", "2a", 0, 0, 0], ["Mg", "4i", 0.3286, 0, 0.6646], ["Pu", "2c", 0, 0, 0.5], ["Zr", "4i", 0.3315, 0, 0.1606], ["N", "4i", 0.1678, 0, 0.5969], ["N", "4i", 0.171, 0, 0.0799], ["N", "4i", 0.4942, 0, 0.2443]], "relaxed_in": "r²SCAN", "starting_structure": "a calculated one from the Alexandria database"}, "values": {"magnetic_order": "ferromagnetic", "kind_of_order_is_decided_in_this_method": true, "net_moment_μB_per_formula_unit": 4.0, "magnetisation_T": 0.32, "site_moments_μB": {"Pu": 3.57, "N3": -0.09}, "with_spin_orbit": {"sizes_of_spin_moments_μB": {"Pu": 3.38}, "net_spin_moment_μB_per_formula_unit": 3.85}, "without_it_on_the_same_k_points": {"sizes_of_spin_moments_μB": {"Pu": 3.57}, "net_spin_moment_μB_per_formula_unit": 4.0}}, "ground_state": {"method": "r²SCAN", "program": "dft", "energy_above_hull_meV_per_atom": 29}, "notes_on_the_results": {"notes": ["By their coarse meshes of k-points, the list's energies can be several meV off.", "This is the lowest state found from eight collinear starts. The list's distances and energies, per Pu, are from rougher runs with fewer k-points, on the structure relaxed from parallel spins. With the full k-points, and relaxed only where that promised a gain, the best other state lies 1.3 meV per Pu higher. The list leaves out further states, from +33 up."]}}